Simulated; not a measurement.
{"property": "capture of carriers at a defect's level", "host": "silicon", "formula": "Si", "space_group": "Fd-3m", "defect": "Sn on a site of Si next to a vacancy of Si", "symbol": "Sn_Si–v_Si", "level": "(+1/0)", "series": ["Capture at the levels of Sn_Si–v_Si in silicon", "Capture at the (+1/0) level of Sn_Si in silicon, alone and with a neighbouring defect", "Capture at the (+1/0) level of v_Si in silicon, alone and with a neighbouring defect"], "method": "Every value is calculated by DFT, and not measured, in our plane-wave PAW DFT code. Each is under its method's name: the screened hybrid HSE06; DD-r²SCAN, which is r²SCAN with a share of 1/ε∞ = 0.089 of unscreened exact exchange; the middle-range hybrid HISS; or plain r²SCAN, whose gap is too narrow. The cell has 216 sites, on r²SCAN's lattice, with a shifted 2×2×2 k-mesh and smooth cutoffs centred on 300 eV (HSE06, DD-r²SCAN, HISS and r²SCAN). Each charge's start came from a search of many sites, shapes and spins in r²SCAN and HSE06, on an earlier build. HSE06 relaxed those starts. To find two states that a downhill path joins, one charge's structure is then given the other charge and relaxed. Each method relaxed both states at those spins, and followed each along the line through the minima, with closed shells kept unpolarised. Lower electronic states were searched for at both minima's structures, and not at the other points. The points take a looser SCF tolerance than the default, which moved a test's energy by under 0.2 meV. Where the carrier leaves its orbital on the defect, the difference of the two curves is extended as a straight line. Levels have Kumagai and Oba's correction (Phys. Rev. B 89, 195205), and count from that method's own band edges. Cross-sections follow Alkauskas, Yan and Van de Walle (Phys. Rev. B 90, 075202), on each method's anharmonic curves. All take HSE06's electron–phonon coupling with the bands within 26 meV of the edge, uncorrected for the cell's charge, and a point charge's Sommerfeld factor at HSE06's harmonic mean mass. That analysis is by our own code. There is no spin–orbit coupling, dispersion term, vibrational entropy or narrowing of the gap by vibrations.", "lab_check": {"result": "This kind missed most of the marks that were set before it was compared with measurements. Only its levels passed. The figures are HSE06's, mostly for Si, Ge and GaN, and no gate oxide or silicon nitride was checked.", "levels": "Passed in HSE06 and DD-r²SCAN, and missed in the other two. 55 of 57 were found, and missed by 0.13 eV on average (10% of the gap), and by up to 0.67. DD-r²SCAN's missed by 0.13, HISS's by 0.18 and r²SCAN's by 0.28. Differences within a host missed by 0.14 eV, which is 90% of their mean size, though those over 0.2 eV had the right sign in 93% of pairs. The only three in oxides (Ga₂O₃ and ZnO) were all about 0.4 eV too shallow (34 to 71% of their depth). HSE06's gaps of GaN and AlN are 8% too narrow, and the other hybrids' 5 to 16% too wide. Oxides' gaps may be further off.", "relaxation_energies": "Missed. 20 were too large by 0.17 eV on average (53% of the measured mean), as an offset and not a factor, and the other hybrids' were larger still. In GaN about 0.07 eV of that comes from how the measured ones are defined. Changes within a host were good to 28%, and those over 0.1 eV had the right sign in 96% of pairs. Ten phonon energies were 37% too low, largely as they leave out the ions beyond the cell.", "light": "Missed. All 16 energies were too low, by 0.45 eV on average (17%; DD-r²SCAN's missed by 12% and HISS's by 11%) and by up to 1.3 in ZnO, though changes over 0.2 eV within a host all had the right sign. Ten widths in GaN were within 11% on average, but their order was unreliable.", "cross_sections": "Missed badly. 30 of 44 got a value. The 16 that release under three times their relaxation energy were off by a median factor of 10, and by up to 10⁵. The other 14 were off by a median factor of about 6,000, and by up to 10¹⁰ or more, nearly all too low, as were all 7 at attractive centres.", "barriers": "Missed. The cross-sections' own had a value for only 11, which missed by 0.02 eV on average, or as much as their size. Of the 16 classical barriers on the curves, 8 were under 0.1 eV, and the rest were 0.12 to 2.3 eV. So a high barrier or a small cross-section here doesn't show that the real capture is slow."}, "known_error": "A random sample, of 69 levels of 25 defects, was repeated in HSE06 in a cell about twice as large, at one k-point. In gaps over 2 eV the levels moved by 0.3% of the gap on average, the relaxation energies by 1.5% of their mean and the barriers by 5% of theirs. In narrower gaps those were 1.3%, 7% and 27%, the last mostly in a few cases. Cross-sections typically moved under twofold, but at worst by over 10⁵ (in Ge). By the later, fuller set of those repeats, about one in nine distances between the minima, and one in seven Huang–Rhys factors, moved by 10% or more. Searching 26 crossings in all coordinates changed their barriers by about 20% of their mean, and lowered 5 by over 0.1 eV. In a small cell, VASP's HSE06 repeated 172 sums of the two relaxation energies to 0.3% of their mean in the wider gaps, and to 0.5% in the narrower. In one more it ended in another electronic state, and was 55% higher. A barrier that rests on an extended curve is rough. Searching 61 defects again, with three times the random moves, found a lower state at 7 of their 183 stable charges (4%).", "definitions": "Q is the mass-weighted distance along the straight line from the higher charge's minimum (x = 0) to the lower's (x = 1). A charge's relaxation energy is its energy at the other's structure above its own minimum. Its phonon energy is from the cell's curvature along Q about that minimum, and its Huang–Rhys factor counts the phonons in its relaxation. A barrier on the curves is the least classical energy at which the two states meet, with the carrier at its band's edge. Tunnelling or a crossing off the line can make a real activation energy far lower, and a repulsive centre's field adds to it. Marcus's is (released − λ)²/4λ, for the mean relaxation energy λ, where the two are within twofold. A capture is inverted if it releases more than the final charge's relaxation energy. Light's energies are vertical ones, between the level and that band's edge. They're given where they lie in the gap and both charges keep the carrier on the defect, and don't show that it glows. A width is at half height, for a Gaussian. It takes one vibration along the line for all those in the cell, and so is narrower than they would give wherever soft and stiff ones both take part. A cross-section is for direct capture by many phonons alone, into one final structure, and is the coefficient over √(3kT/m), with the density-of-states mass. It leaves out capture through excited or hydrogen-like states, other vibrations, Auger capture and light, so a real one can be far larger. The carrier is taken to be in its band, though many oxides trap holes by themselves. A host's atom between the sites, with an empty site beside it, has sometimes just swung aside by about 1 Å, with its bonds whole. A small v is a vacancy.", "notes_with_values_in_HSE06_unless_they_name_another_method": ["Some of these results are doubtful; see the notes after them."], "band_gap_eV": {"HSE06": 1.14, "DD-r²SCAN": 1.15, "HISS": 1.42, "r²SCAN": 0.77}, "level_above_valence_band_eV": {"HSE06": 0.2, "DD-r²SCAN": 0.19, "HISS": 0.28, "r²SCAN": 0.11}, "distance_between_the_minima_u½Å": {"HSE06": 0.67, "DD-r²SCAN": 0.6, "HISS": 2.63, "r²SCAN": 0.42}, "longest_move_of_an_atom_Å": {"HSE06": 0.04, "DD-r²SCAN": 0.03, "HISS": 0.23, "r²SCAN": 0.02}, "states": [{"charge": 1, "net_spin_μB": 1, "structure_in_HSE06": "One Sn lies between the sites, with 6 Si at 2.87 to 2.90 Å. A 4-fold site of Si is empty, 1.18 Å from the Sn. A 4-fold site of Si is empty, 1.17 Å from the Sn. The two empty sites are 2.36 Å apart.", "relaxation_energy_eV": {"HSE06": 0.03, "DD-r²SCAN": 0.03, "HISS": 0.08, "r²SCAN": 0.02}, "phonon_energy_meV": {"HSE06": 24, "DD-r²SCAN": 25, "HISS": 11, "r²SCAN": 29}, "Huang_Rhys_factor": {"HSE06": 1.3, "DD-r²SCAN": 1.0, "HISS": 7.3, "r²SCAN": 0.6}}, {"charge": 0, "net_spin_μB": 2, "structure_in_HSE06": "One Sn lies between the sites, with 6 Si at 2.85 to 2.87 Å. A 4-fold site of Si is empty, 1.17 Å from the Sn. A 4-fold site of Si is empty, 1.19 Å from the Sn. The two empty sites are 2.36 Å apart.", "relaxation_energy_eV": {"HSE06": 0.04, "DD-r²SCAN": 0.03, "HISS": 0.12, "r²SCAN": 0.02}, "phonon_energy_meV": {"HSE06": 26, "DD-r²SCAN": 27, "HISS": 12, "r²SCAN": 30}, "Huang_Rhys_factor": {"HSE06": 1.4, "DD-r²SCAN": 1.1, "HISS": 9.4, "r²SCAN": 0.62}}], "electron_capture": {"reaction": "Sn_Si–v_Si(+1) + e⁻ → Sn_Si–v_Si(0)", "centre": "attractive", "energy_released_eV": {"HSE06": 0.94, "DD-r²SCAN": 0.96, "HISS": 1.13, "r²SCAN": 0.67}, "barrier_rests_on_an_extended_curve_in": "HSE06, DD-r²SCAN and r²SCAN", "barrier_on_the_curves_eV": {"HSE06": "over 2.5", "DD-r²SCAN": "over 2.5", "HISS": "not found, as the level stops moving", "r²SCAN": "over 2.5"}, "Marcus's_barrier_eV": {"HSE06": "over 2.5", "DD-r²SCAN": "over 2.5", "HISS": "over 2.5", "r²SCAN": "over 2.5"}, "emitted_light_eV": {"HSE06": 0.9, "DD-r²SCAN": 0.93, "HISS": 1.02, "r²SCAN": 0.65}, "its_width_at_0_K_eV": {"HSE06": 0.08, "DD-r²SCAN": 0.07, "HISS": 0.09, "r²SCAN": 0.06}, "absorbed_light_that_frees_the_carrier_eV": {"HSE06": 0.97, "DD-r²SCAN": 0.99, "HISS": 1.21, "r²SCAN": 0.68}, "doubts_on_the_cross_section": "In HSE06 the capture releases over three times its relaxation energy, where one vibration gives far too little, and other routes usually take over. An attractive centre often captures much faster through its hydrogen-like states.", "direct_multiphonon_cross_section_at_300_K_cm²": {"HSE06": "under 1e-24", "DD-r²SCAN": "under 1e-24", "r²SCAN": "under 1e-24"}, "in_HSE06": {"coupling_eV_per_u½Å": 0.0072, "coupling_taken_at": "Sn_Si–v_Si(0)", "Sommerfeld_factor_at_300_K": 7.4}}, "hole_capture": {"reaction": "Sn_Si–v_Si(0) + h⁺ → Sn_Si–v_Si(+1)", "centre": "neutral", "energy_released_eV": {"HSE06": 0.2, "DD-r²SCAN": 0.19, "HISS": 0.28, "r²SCAN": 0.11}, "barrier_rests_on_an_extended_curve_in": "HSE06, DD-r²SCAN and HISS", "barrier_on_the_curves_eV": {"HSE06": 1.54, "DD-r²SCAN": "1.0 to 1.6, by where the extension begins", "HISS": 0.24, "r²SCAN": 0.17}, "Marcus's_barrier_eV": {"HSE06": 0.21, "DD-r²SCAN": 0.22, "HISS": 0.09, "r²SCAN": 0.11}, "emitted_light_eV": {"HSE06": 0.17, "DD-r²SCAN": 0.16, "HISS": 0.21, "r²SCAN": 0.09}, "its_width_at_0_K_eV": {"HSE06": 0.06, "DD-r²SCAN": 0.06, "r²SCAN": 0.05}, "absorbed_light_that_frees_the_carrier_eV": {"HSE06": 0.24, "DD-r²SCAN": 0.22, "HISS": 0.4, "r²SCAN": 0.13}, "doubts_on_the_cross_section": "In HSE06 the capture releases over three times its relaxation energy, where one vibration gives far too little, and other routes usually take over.", "direct_multiphonon_cross_section_at_300_K_cm²": {"HSE06": 3.1e-18, "r²SCAN": 2.4e-15}, "in_HSE06": {"coupling_eV_per_u½Å": 0.031, "coupling_taken_at": "Sn_Si–v_Si(+1)", "Sommerfeld_factor_at_300_K": 1.0, "coefficient_at_300_K_cm³_per_s": 4.9e-11, "cross_section_cm²": {"150 K": 9.7e-19, "450 K": 8.5e-18}, "its_activation_energy_near_300_K_eV": 0.06}}, "agreement_between_methods": {"the_level_lies": {"in the gap's lower half": "HSE06, DD-r²SCAN, HISS and r²SCAN"}, "the_lower_barrier_on_the_curves_is": {"the hole's": "HSE06 and r²SCAN"}, "the_electron's_capture_is": {"inverted": "HSE06, DD-r²SCAN, HISS and r²SCAN"}, "the_hole's_capture_is": {"inverted": "HSE06, DD-r²SCAN, HISS and r²SCAN"}, "range_of_λ_among_the_hybrids_as_percent_of_its_mean": 130}, "atoms_in_HSE06": {"orbital_that_takes_the_carrier": "By Löwdin's projections at x = 0.5 and one k-point, which can make like atoms differ, it has 16% on Si3 (mostly p), 15% on Si5 (mostly p), 6% on Si1 (mostly p) and 6% on Si2 (mostly p), and 19% on the half of the atoms that is furthest from the defect.", "bonds_and_near_distances_that_change_most_Å_from_+1_to_0": ["Si5–Sn1 2.895 → 2.851", "Si6–Sn1 2.895 → 2.852", "Si1–Si3 3.864 → 3.830", "Si1–Si4 3.864 → 3.831", "Si2–Si6 3.865 → 3.834", "Si2–Sn1 2.875 → 2.851", "Si4–Sn1 2.887 → 2.866", "Si3–Sn1 2.887 → 2.867", "Si8–Si7 2.365 → 2.353"], "shortest_distances_between_a_vacancy's_neighbours_Å": ["Si–Sn 2.87 → 2.85 (3.85 in the perfect crystal)", "Si–Sn 2.89 → 2.85 (3.85 in the perfect crystal)", "Si–Sn 2.90 → 2.85 (3.85 in the perfect crystal)", "Si–Si 3.86 → 3.83 (3.85 in the perfect crystal)", "Si–Si 3.86 → 3.83 (3.85 in the perfect crystal)", "Si–Si 3.86 → 3.83 (3.85 in the perfect crystal)"], "columns": "atom | place at x = 0, in Å from the defect's middle | move to x = 1, in Å | moments at x = 0 and 1, in μB", "nearest_atoms": ["Sn1 | 0.00 0.00 0.00 | -0.01 -0.01 -0.01 | 0.03 0.06", "Si1 | 1.96 1.96 -0.76 | -0.01 -0.01 0.00 | 0.15 0.17", "Si2 | -1.96 -1.96 0.76 | 0.01 0.01 0.00 | 0.15 0.17", "Si3 | -0.77 1.96 1.98 | 0.01 -0.01 -0.03 | 0.06 0.17", "Si4 | 1.96 -0.77 1.98 | -0.01 0.01 -0.03 | 0.06 0.17", "Si5 | 0.77 -1.96 -1.98 | 0.00 0.01 0.03 | 0.07 0.17", "Si6 | -1.96 0.77 -1.98 | 0.01 0.00 0.03 | 0.07 0.17", "Si7 | -3.42 2.06 -0.67 | -0.01 0.01 -0.01 | 0.01 0.02", "Si8 | -4.78 3.41 -2.05 | -0.01 0.01 0.00 | 0.01 0.02"]}, "curves_in_HSE06": {"columns": "x | Q in u½Å | the cell's energy in eV above its own minimum, of Sn_Si–v_Si(+1) | of Sn_Si–v_Si(0). Brackets mark a point that the curve leaves out, as one charge's electrons are changing their state there or before it, and a dash one that wasn't obtained.", "points": ["-9.04 | -6.07 | 2.592 | (3.312)", "-6.59 | -4.43 | 1.394 | 1.954", "-4.30 | -2.89 | 0.599 | 0.978", "-2.12 | -1.42 | 0.145 | 0.347", "0.00 | 0.00 | 0.000 | 0.037", "0.25 | 0.17 | 0.002 | 0.021", "0.50 | 0.34 | 0.008 | 0.009", "0.75 | 0.50 | 0.017 | 0.002", "1.00 | 0.67 | 0.031 | 0.000", "2.94 | 1.98 | 0.249 | 0.144", "4.95 | 3.33 | 0.763 | 0.610", "6.93 | 4.65 | (1.602) | 1.411", "8.96 | 6.02 | (2.802) | 2.611"]}, "host_crystal": {"primitive_cell_Å": ["0.0000 2.7221 -2.7221", "-2.7221 -2.7221 0.0000", "0.0000 2.7221 2.7221"], "supercell_matrix": [[-3, -6, -3], [-3, 0, 3], [-3, 0, -3]], "nearest_image_Å": 16.3, "means_over_directions_in_HSE06": {"optical_permittivity": 11.22, "static_permittivity": 11.2}, "masses_of_one_band_and_valley_in_HSE06": {"electron": {"density_of_states": 0.32, "harmonic_mean": 0.26}, "hole": {"density_of_states": 0.57, "harmonic_mean": 0.22}}}, "notes_on_the_results": {"notes_with_values_in_HSE06_unless_they_name_another_method": ["In Sn_Si–v_Si(+1), Sn has left its site.", "In Sn_Si–v_Si(0), Sn has left its site.", "Sn_Si–v_Si(0) has parallel spins that are shared among several atoms, which a hybrid's single determinant may favour too much.", "In HISS an atom ended over 0.25 Å from its start, so the values are for another structure than HSE06's.", "In HISS the level stops moving along the line before it reaches the conduction band. An excited state, which an extended curve may follow, or other motions could still take it there, so this doesn't show that electrons are captured slowly.", "In HISS the carrier changes its orbital on the defect between the minima. The curves keep to one orbital, so barriers beyond that change are less sure.", "In r²SCAN the carrier's orbital reaches across much of the cell, so its values may depend on the cell's size."]}, "run_times": ["HSE06 relaxation and search for lower electronic states in our DFT code, 3 runs (215 atoms): 32 to 41 s each on one H200.", "HSE06 in our DFT code: both charges' relaxations, the points of both curves, and the searches for lower electronic states (215 atoms): 384 s on one H200.", "HSE06 relaxation of the perfect supercell, and band edges in the primitive cell, in our DFT code (216 atoms): 23 s on one H200.", "HSE06 electron–phonon couplings with the band edges in our DFT code (215 atoms): 278 s on one H200.", "DD-r²SCAN in our DFT code: both charges' relaxations, the points of both curves, and the searches for lower electronic states (215 atoms): 530 s on one H200.", "DD-r²SCAN relaxation of the perfect supercell, and band edges in the primitive cell, in our DFT code (216 atoms): 19 s on one H200.", "HISS in our DFT code: both charges' relaxations, the points of both curves, and the searches for lower electronic states (215 atoms): 354 s on one H200.", "HISS relaxation of the perfect supercell, and band edges in the primitive cell, in our DFT code (216 atoms): 29 s on one H100.", "r²SCAN in our DFT code: both charges' relaxations, the points of both curves, and the searches for lower electronic states (215 atoms): 2,561 s on 32 vCPUs (Intel Xeon).", "r²SCAN relaxation of the perfect supercell, and band edges in the primitive cell, in our DFT code (216 atoms): 36 s on 32 vCPUs (AMD EPYC)."]}